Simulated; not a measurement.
{"property": "core-level binding energies and their shifts (XPS)", "surface": "Si(100)-(2×1), with one H on each dimer atom", "species": "What this step leaves on the surface.", "step": "Ligand exchange on a hydrogen-ended face, on Si(100)-(2×1), with one H on each dimer atom: Hf(NEt₂)₄ binds at Si–H and loses NEt₂ as HNEt₂", "equation": "Si–H* + Hf(NEt₂)₄ → Si–Hf(NEt₂)₃* + HNEt₂", "notation": "A star marks what is bound to the surface. NEt₂ is diethylamido.", "molecules": ["Hf(NEt₂)₄, tetrakis(diethylamido)hafnium", "HNEt₂, diethylamine"], "structure_from": "r²SCAN+rVV10 in our DFT code relaxed it, after a search with a learned potential. In that functional the step's energy is -0.28 eV, where a negative one is downhill. That doesn't show that the step occurs, and the product may have lower forms.", "series": ["Core levels after a step on several surfaces: Hf(NEt₂)₄ binds at X–H and loses NEt₂ as HNEt₂, changing the surface", "Core levels after a step on Si(100)-(2×1), with one H on each dimer atom: M(NEt₂)₄ binds at Si–H and loses NEt₂ as HNEt₂, changing the central atom M", "Core levels after a step on Si(100)-(2×1), with one H on each dimer atom: HfL₄ binds at Si–H and loses L as HL, changing the ligand L"], "slab": "The slab was cut from the bulk crystal, with 7 atomic layers and an H-capped back. The lowest 2 layers and their H are held. Here its cell has 56 Si, 53 H, Hf, 12 C and 3 N in all, on 1.18 nm², which makes 0.85 of the added species per nm². This is the flat monohydride, whereas a wafer that was last cleaned in HF is rougher and richer in H.", "definition": "A binding energy is the energy that takes one electron out of that atom's core shell, with the other electrons relaxed and the nuclei held, as in the main line of an X-ray photoelectron spectrum (XPS). It counts from the clean face's vacuum level, with the substrate's own lines held where they are on the clean face, as spectra are aligned in practice. A measured spectrum counts from the sample's Fermi level, and so lies several eV lower, so it's the distances between the lines here, the substrate's included, that compare with one. A shift is this line less the other, so that a positive one is a higher binding energy. Its initial-state part is the change in the depth of the shell's Kohn–Sham level without a hole, and its final-state part is the rest, which is negative where the hole is better screened. Satellites, multiplets and vibrations are left out.", "method": "Plane-wave PAW DFT in VASP 6.6.1, in r²SCAN, HSE06 and PBEsol, all on that one structure, with a cutoff of 450 eV, real-space projectors, Gaussian smearing of 0.05 eV, a shifted 2×2 mesh, and the Coulomb kernel cut off across the vacuum. The PAW files are Si_GW, H, Hf_sv_GW, C and N_GW. Each energy is the difference of two self-consistent total energies, with and without the hole (ΔSCF). The hole is spherical and has no spin, and the rest of the core is frozen. The runs have no spin. The electron leaves the slab. Our own classical correction turns the thin slab, with a hole in every cell, into a thick solid with one hole. It treats the hole as a charge in a layered dielectric (after Komsa and Pasquarello, Phys. Rev. Lett. 110, 095505, 2013), whose permittivity is the slab's own answer to a field in r²SCAN. With a hole the bands' fillings are held, with few or no empty bands, so VASP's warnings of too few bands and of their order are expected. The energy is minimised until a step gains under 3 meV, or for at most 16 steps (twice, if those still gain over 30), in PBEsol from the ground state's orbitals, and then in each other functional from the last one's. That aims at the state which grows out of the ground state, though where the hole pulls an empty level down, electrons can drift into it. HSE06 took one point of that mesh, plus r²SCAN's change from there to the whole mesh. Charges are Bader's, from critic2, and count the hole's own. They're only a rough guide to a shift, since a hole makes its atom's basin swell, and the border between two atoms of one element moves easily. So a species' gain of Bader electrons overstates what the hole draws from the slab, most of all where its atom is bonded to the surface. A bond here is a distance within about 0.4 Å of the sum of two covalent radii.", "scale": "The calculation gives only differences, so each functional is made to match one measured line of each element, which no shift depends on: Hf 4f7/2 at 14.2 eV from the Fermi level in hafnium (as given by the X-Ray Data Booklet), with HSE06 made to match r²SCAN on HfCl4 gas instead; N 1s at 405.52 eV in NH3 gas (as given by Jana and Herbert, 2023); C 1s at 290.84 eV in CH4 gas (as given by Wang and Chong, 2025); Si 2p3/2 at 107.1 eV in SiH4 gas (our estimate from the 107.3 eV that Ozaki et al., 2016 give for Si 2p, which we take for the doublet's centre). ", "known_errors": "Our lab check was on bare and ended faces of Si, Ge, diamond and SiC, small organic molecules on Si and Ge, and bare III–V faces. r²SCAN missed 31 measured shifts between two lines of one element in one sample by 0.12 eV on average, or 25% of their mean size (HSE06 by 0.12 eV and PBEsol by 0.14 eV), and by 0.6 at most, and had the right sign in 24 of the 25 of 0.2 eV or more. It missed 6 distances between lines of unlike elements by 0.17 eV on average, or 0.06% (HSE06 by 0.16 eV and PBEsol by 0.24 eV), and by 0.3 at most. In a change of those from one species or surface to another it missed by 0.23 eV, or 25% of the changes' mean size. That met our own marks. It had no case like this one, with such a species on this sort of substrate, so these values' errors may be larger. A transition metal's own line in a compound is less sure: r²SCAN missed 6 measured shifts of Ti, Cr, Fe and Co between gases by 0.45 eV on average, or 18% (HSE06 by 0.30 eV). The scale of Hf is set in a metallic crystal, and carries over to other materials less well. On such scales r²SCAN's binding energies of gases were off from measurements by -0.1 to +0.1 eV for Sn, -1.2 to -0.3 eV for Ti, -1.1 to -0.3 eV for Cr, +0.3 to +0.4 eV for Fe and +0.2 to +0.9 eV for Co (at most 0.3%), and no other element was tested. A distance between such a line and another element's has that error too, and shifts between like compounds should be surer. On the molecules by which we chose the PAW files, r²SCAN's shifts differed on average from those of all-electron PySCF, whose whole core relaxes, by 0.04 eV for Hf (2%; 3 molecules; 0.25 eV in the final-state part alone), 0.04 eV for N (1%; 8 molecules; 0.02 eV in the final-state part alone), 0.05 eV for C (1%; 10 molecules; 0.03 eV in the final-state part alone) and 0.18 eV for Si (7%; 6 molecules; 0.11 eV in the final-state part alone). In tests on a few insulators and semiconductors, a line moved by 0.03 eV on average and 0.16 at most with the holes twice as far apart, at the same coverage (21 holes, in PBEsol); by 0.03 eV on average and 0.10 at most with a thicker slab (9 holes, in PBEsol); by 0.01 eV on average and 0.08 at most with a finer k-mesh (15 holes, in PBEsol); by 0.03 eV on average and 0.13 at most with a cutoff of 600 eV and exact projectors (9 holes, in r²SCAN). No shift of a surface species from a free molecule was checked against measurements, and such a one also has the error of the face's vacuum level. The lines are for this coverage, and include the field of the species in the other cells. In three PBEsol tests outside metals, a quarter of the coverage moved a line by 0.14 to 0.37 eV, or 14 to 27% of the species' change to the vacuum level. A line also depends on its structure: bonds 0.02 Å shorter moved one molecule's Hf 4f by 0.22 eV.", "substrate": {"about": "Its own lines are of a hole on one atom near the clean slab's middle, which is only 4 Å under its outermost atoms, moved by their initial-state shifts to the mean of that element's atoms there.", "binding_energy_eV": {"Si 2p3/2": {"r²SCAN": 103.85, "HSE06": 103.91, "PBEsol": 103.99}}, "standard_deviation_of_those_atoms'_levels_in_r²SCAN_eV": {"Si": 0.17}, "electronic_permittivity_in_the_slab's_middle_in_r²SCAN": 11.4, "change_of_the_vacuum_level_from_the_clean_face's_in_r²SCAN_eV": -0.87}, "lines": [{"line": "Hf 4f7/2", "atom": "Hf1", "which_is": "Hf in C12H30HfN3, bonded to 3 N, and to Si of the surface", "atoms_like_it_with_itself": 1, "bond_lengths_ang": {"N": [2.01, 2.01, 2.01], "surface Si": [2.83]}, "height_over_the_clean_face's_outermost_heavy_atom_ang": 2.9, "binding_energy_eV": {"r²SCAN": 20.08, "HSE06": 20.04, "PBEsol": 19.81}, "shifts": [{"from": "free Hf(NEt2)4's Hf bonded to 4 N", "eV": {"r²SCAN": 0.03, "HSE06": -0.01, "PBEsol": 0.03}, "initial-state_part_in_r²SCAN_eV": 1.35, "final-state_part_in_r²SCAN_eV": -1.32}], "in_r²SCAN": {"bader_charge_without_and_with_the_hole_e": [2.16, 2.0], "species'_gain_of_bader_electrons_with_the_hole": 0.43, "correction_for_the_hole's_images_already_included_eV": 3.14}}, {"line": "N 1s", "atom": "N2", "which_is": "N in C12H30HfN3, bonded to 2 C and Hf", "atoms_like_it_with_itself": 3, "bond_lengths_ang": {"C": [1.45, 1.45], "Hf": [2.01]}, "height_over_the_clean_face's_outermost_heavy_atom_ang": 3.9, "binding_energy_eV": {"r²SCAN": 402.62, "HSE06": 402.64, "PBEsol": 402.79}, "shifts": [{"from": "free Hf(NEt2)4's N bonded to 2 C and Hf", "eV": {"r²SCAN": 0.08, "HSE06": 0.03, "PBEsol": 0.06}, "initial-state_part_in_r²SCAN_eV": 1.19, "final-state_part_in_r²SCAN_eV": -1.11}], "in_r²SCAN": {"bader_charge_without_and_with_the_hole_e": [-1.31, -1.21], "species'_gain_of_bader_electrons_with_the_hole": 0.21, "correction_for_the_hole's_images_already_included_eV": 3.25}}, {"line": "C 1s", "atom": "C3", "which_is": "C in C12H30HfN3, bonded to 2 H, N and C", "atoms_like_it_with_itself": 6, "bond_lengths_ang": {"H": [1.1, 1.1], "N": [1.45], "C": [1.52]}, "height_over_the_clean_face's_outermost_heavy_atom_ang": 5.1, "binding_energy_eV": {"r²SCAN": 290.77, "HSE06": 290.78, "PBEsol": 290.77}, "shifts": [{"from": "free Hf(NEt2)4's C bonded to 2 H, N and C (the mean of 8 such atoms, at 290.67 eV in r²SCAN, which lie from 290.57 to 290.90)", "eV": {"r²SCAN": 0.1, "HSE06": 0.07, "PBEsol": 0.08}, "initial-state_part_in_r²SCAN_eV": 0.97, "final-state_part_in_r²SCAN_eV": -0.87}], "in_r²SCAN": {"bader_charge_without_and_with_the_hole_e": [0.46, -0.72], "species'_gain_of_bader_electrons_with_the_hole": 0.17, "range_of_the_like_atoms'_initial-state_shifts_from_this_one_eV": [-0.1, 0.19], "correction_for_the_hole's_images_already_included_eV": 3.46}}, {"line": "C 1s", "atom": "C4", "which_is": "C in C12H30HfN3, bonded to 3 H and C", "atoms_like_it_with_itself": 6, "bond_lengths_ang": {"H": [1.09, 1.09, 1.09], "C": [1.52]}, "height_over_the_clean_face's_outermost_heavy_atom_ang": 4.4, "binding_energy_eV": {"r²SCAN": 289.88, "HSE06": 289.87, "PBEsol": 289.86}, "shifts": [{"from": "free Hf(NEt2)4's C bonded to 3 H and C", "eV": {"r²SCAN": -0.1, "HSE06": -0.13, "PBEsol": -0.12}, "initial-state_part_in_r²SCAN_eV": 0.86, "final-state_part_in_r²SCAN_eV": -0.96}], "in_r²SCAN": {"bader_charge_without_and_with_the_hole_e": [-0.04, -1.11], "species'_gain_of_bader_electrons_with_the_hole": 0.14, "range_of_the_like_atoms'_initial-state_shifts_from_this_one_eV": [-0.1, 0.09], "correction_for_the_hole's_images_already_included_eV": 3.35}}, {"line": "Si 2p3/2", "atom": "Si5", "which_is": "surface Si bonded to 3 Si, and to Hf of the species", "atoms_like_it_with_itself": 1, "bond_lengths_ang": {"Si": [2.38, 2.39, 2.43], "species Hf": [2.83]}, "height_over_the_clean_face's_outermost_heavy_atom_ang": 0.2, "binding_energy_eV": {"r²SCAN": 103.54, "HSE06": 103.65, "PBEsol": 103.73}, "shifts": [{"from": "the substrate's own line", "eV": {"r²SCAN": -0.31, "HSE06": -0.26, "PBEsol": -0.26}, "initial-state_part_in_r²SCAN_eV": -0.34, "final-state_part_in_r²SCAN_eV": 0.03}], "in_r²SCAN": {"bader_charge_without_and_with_the_hole_e": [-0.25, -1.35], "correction_for_the_hole's_images_already_included_eV": 2.74}}], "agreement_of_the_functionals": {"shifts_whose_sign_they_agree_on": 2, "shifts_whose_sign_they_disagree_on": 0, "other_shifts_within_0.1_eV_of_zero_in_one_or_more": 3, "their_mean_span": "0.04 eV, or 33% of the shifts' mean size"}, "clean_face's_top_atoms'_binding_energies_in_r²SCAN_eV": ["Si bonded to H and 3 Si, 0.0 Å deep: 104.12", "Si bonded to 4 Si, 1.2 Å deep: 103.87"], "structure": {"about": "In Å, with z along the outward normal. The atoms with lines are numbered, and the rest of the species and the slab's nearest atoms follow.", "cell_ang": [[10.872, 0.0, 0.0], [0.0, 10.872, 0.0], [0.0, 0.0, 27.0]], "atoms": ["Hf1 0.00 0.00 0.00", "N2 -1.72 -0.36 0.97", "C3 -2.38 0.05 2.20", "C4 0.16 -3.22 1.50", "Si5 0.03 -0.67 -2.75", "C 2.16 3.72 0.88", "C 1.25 2.63 1.44", "N 0.48 1.90 0.45", "C -0.44 2.70 -0.36", "C -1.42 3.55 0.43", "H 2.92 3.30 0.22", "H 1.59 4.46 0.31", "H 2.66 4.24 1.70", "H 1.85 1.90 1.99", "H 0.58 3.08 2.19", "H 0.12 3.32 -1.08", "H -1.02 2.00 -1.01", "H -2.00 2.94 1.11", "H -0.90 4.32 1.00", "H -2.11 4.06 -0.25", "C 3.63 -0.38 1.57", "C 2.72 -0.69 0.39", "N 1.41 -1.23 0.75", "C 1.49 -2.49 1.45", "H 3.09 0.18 2.34", "H 4.01 -1.30 2.03", "H 4.48 0.21 1.25", "H 3.23 -1.39 -0.29", "H 2.57 0.24 -0.19", "H 1.86 -2.35 2.48", "H 2.23 -3.13 0.95", "H -0.20 -3.44 0.49", "H 0.27 -4.17 2.03", "H -0.60 -2.62 2.01", "C -1.40 0.66 3.19", "C -2.46 -1.33 0.19", "C -3.72 -0.77 -0.44", "H -0.61 -0.05 3.43", "H -1.92 0.93 4.12", "H -0.94 1.56 2.78", "H -2.86 -0.83 2.65", "H -3.19 0.76 1.99", "H -2.69 -2.22 0.80", "H -1.80 -1.70 -0.63", "H -4.27 -1.54 -0.98", "H -3.48 0.04 -1.14", "H -4.39 -0.37 0.32", "H 2.37 2.34 -1.61", "H -3.06 -3.28 -1.57", "H -0.55 -5.45 -1.58", "H 2.14 -2.91 -1.60", "H 7.50 2.58 -1.57", "Si 0.95 1.01 -4.17", "Si -1.70 -1.62 -4.09", "Si 1.72 -2.42 -2.95", "H 4.80 -0.01 -1.58", "Si -2.67 -3.48 -2.99", "Si -0.95 -5.15 -3.00", "Si 7.17 2.99 -2.97", "Si 2.74 1.99 -3.01", "H 5.10 5.09 -1.56", "Si 4.45 0.31 -2.99", "Si 6.25 1.21 -4.19"]}, "run_times": ["the ground state of a slab in VASP, in PBEsol and then r²SCAN, with its answer to a field (125 atoms): 722 s on 16 vCPUs (AMD EPYC).", "the ground state of a slab in VASP, in PBEsol and then r²SCAN and then HSE06 (125 atoms): 1,008 s on 16 vCPUs (AMD EPYC).", "a core hole of a slab in VASP, in PBEsol and then r²SCAN, 5 runs (125 atoms): 231 to 460 s each on 16 vCPUs (AMD EPYC).", "a core hole of a slab in VASP, in PBEsol and then r²SCAN and then HSE06, 5 runs (125 atoms): 564 to 873 s each on 16 vCPUs (AMD EPYC, Intel Xeon)."]}